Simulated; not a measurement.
{"formula": "K3Ta2S11", "space_group": "C2/c", "property": "spin–orbit splittings at the band edges", "method": {"name": "r²SCAN with spin–orbit coupling", "program": "dft", "known_error": "In our tests on 11 semiconductors with no atom heavier than tellurium, r²SCAN's split-off energies were typically 5% under the measured ones (in Carrier and Wei, arXiv:cond-mat/0403409), while its gaps are usually too narrow, and its spin splittings have had only one test against measurement (Sakano et al., arXiv:1205.3005)."}, "notes": ["The bands, and so the gap, were made self-consistent with spin–orbit coupling, with no atom moved.", "The crystal has an inversion, which with time reversal keeps every level twofold, so no band's spins are split.", "Coordinates of k are in the reciprocal axes of the conventional cell.", "The remaining notes are on the crystal's structure and ground state.", "The gap in r²SCAN+rVV10 is typically 20 to 30% too narrow, by our tests."], "values": {"r²SCAN_gap_without_the_coupling_eV": 1.91, "r²SCAN_gap_with_the_coupling_eV": 1.9, "valence_top_at": "zone-boundary point k = (1, 0, 0)", "conduction_bottom_at": "near k = (0.25, 0.42, 0)", "valence_spin_splitting_meV": 0, "valence_spin_splitting_coefficient_α_eV_Å": 0, "conduction_spin_splitting_meV": 0, "conduction_spin_splitting_coefficient_α_eV_Å": 0}, "measured": ["Measured on K3Ta2S11 (P21/c): band gap 2.21 eV (powder, diffuse reflectance)."], "structure": {"cell": {"a": 35.525, "b": 7.815, "c": 12.102, "beta": 100.4}, "sites": [["K", "8f", 0.0326, 0.1757, 0.094], ["K", "8f", 0.1174, 0.2751, 0.8296], ["K", "8f", 0.2092, 0.3466, 0.2569], ["Ta", "8f", 0.0824, 0.2021, 0.4272], ["Ta", "8f", 0.1775, 0.2151, 0.5812], ["S", "8f", 0.038, 0.4413, 0.4282], ["S", "8f", 0.0452, 0.0155, 0.8519], ["S", "8f", 0.0498, 0.3039, 0.5785], ["S", "8f", 0.1054, 0.3282, 0.269], ["S", "8f", 0.1188, 0.044, 0.5969], ["S", "8f", 0.132, 0.4527, 0.5517], ["S", "8f", 0.1405, 0.1387, 0.3543], ["S", "8f", 0.1641, 0.0952, 0.0547], ["S", "8f", 0.1838, 0.4933, 0.497], ["S", "8f", 0.2031, 0.2386, 0.7625], ["S", "8f", 0.2343, 0.1361, 0.5017]], "relaxed_in": "r²SCAN+rVV10", "starting_structure": "a measured one from the Crystallography Open Database"}, "ground_state": {"method": "r²SCAN+rVV10", "program": "dft", "energy_above_hull_meV_per_atom": 1, "magnetic_order": "none"}, "notes_on_the_results": {"notes": ["Without the coupling, neither edge is a threefold level that lies clear of the other bands, so no split-off energy is given."]}, "run_times": {"this_property": ["r²SCAN single point, 2 runs (64 atoms): 11 s (6 k-points) and 16 s (30 k-points) on 16 vCPUs (AMD EPYC).", "r²SCAN single point with band energies, 2 runs (64 atoms, 6 k-points): 28 s (bands at 22 k-points) and 33 s (bands at 24 k-points) on 16 vCPUs (AMD EPYC).", "r²SCAN+SOC single point with band energies (64 atoms, 6 k-points, with a search for the band edges over many further k-points): 91 s on 16 vCPUs (AMD EPYC).", "Together these used 48 vCPU-minutes."]}}